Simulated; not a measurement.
{"material": "amorphous SiO₂/largely crystalline HfO₂ with an oxide layer of 50% Ba and 50% Mg", "family": "dipole layers between amorphous silica and largely crystalline hafnia", "design": {"dopant": "Ba", "codopant": "Mg", "share": 50}, "added_cations_1e14_per_cm2": {"Ba": 3.63, "Mg": 3.63}, "method": "Learned potentials made this structure. NEP89 quenched the two films, and PET-MAD relaxed them, and then, with every mass set to 25 u, melted the middle of the stack at 5000 K, held it at 3200 K for 4.5 ps, cooled it to 1400 K in 9 ps and then to 100 K, and relaxed it. r²SCAN at 500 eV (PAW, Γ point, dipole correction) then relaxed it for up to 12 steps, towards 0.12 eV/Å. Atoms tagged 0 stayed where the potentials put them, and those tagged 2 moved as one body. The undoped stacks' and crystalline oxides' values were calculated beforehand in the DFT code, with the same PAW files. A threshold shift is the vacuum step of a blank, which is the same stack with a layer of HfO₂, less this stack's.", "check_against_measurements": "This method missed its check: for six elements, differences between mean shifts were 0.32 V off, where 0.25 was allowed and predicting no change gives 0.44. That supports a large change's direction, and not its size. The other quantities are unchecked. No measured shift was compared for Ba.", "limits": "There is no silicon channel, gate metal or fixed charge, and the layer was put at the interface by hand. The potentials have no explicit long-range electrostatics. PET-MAD's energies favour large dipoles more than r²SCAN's do, so it probably exaggerates differences between layers. The slab's free faces can set its gap. The melt's height is fixed by an assumed volume for each oxide, which the added thickness mostly repeats.", "note": "This is one small glass. Its step scatters from glass to glass by 0.6 to 1.2 V, depending on the layer, so only the mean of many is a prediction. A state's shares are as the DFT code divides it among the atoms, and another division would give other shares.", "zero_of_the_shifts": "The blank only adds HfO₂ to HfO₂, which should shift nothing, yet its vacuum step lies 0.26 ± 0.05 V from that of the stack with no layer, for an unknown cause. So the zero of these shifts is unsure by about that much, and those from the blank were mostly more negative than the measured ones.", "threshold_shift_of_all_cells_V": {"mean": -0.983, "standard_error": 0.074, "cells": 128, "mean_from_the_stack_with_no_layer": -0.718}, "r2SCAN": {"vacuum_step_hafnia_less_silica_eV": -1.845, "slab_gap_eV": 3.431, "highest_filled_state_shares": {"Si": 0.04, "O": 0.93, "Hf": 0.0, "Ba": 0.02, "Mg": 0.0}, "lowest_empty_state_shares": {"Si": 0.0, "O": 0.39, "Hf": 0.6, "Ba": 0.0, "Mg": 0.0}, "threshold_shift_V": 0.24, "largest_force_left_eV_per_angstrom": 0.065, "dopants": {"Ba": {"effective_coordination_number": 5.13, "oxygen_bond_angstrom": 2.677, "share_of_its_oxygens_on_Si": 0.69, "share_of_its_oxygens_on_Hf": 0.44}, "Mg": {"effective_coordination_number": 4.37, "oxygen_bond_angstrom": 2.045, "share_of_its_oxygens_on_Si": 0.39, "share_of_its_oxygens_on_Hf": 0.83}}, "Si_O_Si_bridges": 41, "oxygens_on_one_Si": 14, "O_O_bonds": 0}, "structure_from_the_learned_potentials": {"cell_angstrom": [10.5, 10.5, 29.0], "elements": "Si Si O O Si O O Si O Si Si Si O O O O Si Si O O O O Si O O O O O Si O Si O O O O O Si O Si O Si O O O O O O O O O Si O Si Si Si Si O Si O O O O O Si Si O O O O O O Si O Hf O Hf O O O O O O O O O Hf O Hf Hf O O O O O O Hf Hf O Hf Hf O O O O O O Hf Hf O Hf Hf Hf O O Hf O Hf O O Hf O Hf O O Hf Hf O Hf O O O O O O Hf O O O O Hf O Hf O O Ba O O Mg O Mg O O Ba O Mg O Ba Mg Ba O", "tags": "0110000100011010001011010101101001010110101110000001011100011110110101012221211111212112122112121111211222211121222122222222121122211122112211111111111111111111", "positions_angstrom": [[4.136, 7.156, 6.342], [6.581, 9.586, 11.814], [7.738, 3.099, 11.163], [8.192, 3.64, 8.661], [0.783, 10.255, 5.994], [3.46, 0.611, 9.026], [5.888, 6.121, 8.561], [2.499, 7.471, 10.926], [10.328, 5.417, 7.939], [1.398, 2.364, 6.488], [1.23, 7.497, 5.913], [3.348, 6.791, 13.835], [7.532, 8.637, 10.824], [1.045, 3.868, 6.064], [2.846, 3.939, 10.643], [9.166, 0.664, 8.859], [3.33, 0.616, 7.419], [4.938, 7.411, 8.958], [2.098, 8.999, 11.252], [4.761, 0.127, 6.88], [6.176, 3.055, 13.198], [1.656, 5.858, 19.051], [5.347, 4.935, 7.539], [3.32, 1.072, 11.721], [4.253, 4.158, 8.448], [5.95, 8.433, 12.821], [7.31, 9.97, 7.095], [1.442, 6.754, 9.912], [8.976, 5.516, 12.08], [4.71, 5.647, 6.223], [8.847, 3.613, 10.095], [0.608, 2.029, 7.869], [0.932, 1.259, 5.359], [1.047, 0.526, 10.052], [3.703, 7.352, 7.901], [5.392, 4.638, 10.992], [5.804, 9.42, 7.164], [5.035, 2.298, 10.147], [7.148, 5.043, 16.16], [8.168, 1.87, 6.714], [0.037, 1.432, 9.251], [9.794, 10.191, 6.591], [7.273, 0.192, 12.714], [5.4, 10.258, 10.879], [8.423, 4.173, 15.781], [0.265, 6.257, 5.47], [1.03, 7.616, 7.543], [5.348, 8.243, 6.096], [2.071, 10.156, 7.013], [5.714, 8.797, 8.667], [7.937, 3.423, 7.087], [10.135, 2.656, 10.25], [8.584, 0.428, 7.338], [4.256, 0.878, 10.453], [4.268, 3.745, 10.042], [9.092, 8.182, 10.854], [6.418, 3.913, 6.91], [10.377, 4.962, 6.377], [2.784, 7.264, 5.486], [4.175, 7.32, 10.434], [10.016, 9.394, 11.261], [9.272, 5.097, 10.53], [0.722, 0.616, 12.728], [0.256, 6.779, 8.708], [6.539, 3.916, 11.949], [7.318, 5.394, 12.291], [2.973, 2.084, 6.789], [9.503, 7.557, 9.392], [0.846, 8.879, 5.143], [9.792, 4.575, 13.062], [8.918, 4.305, 6.132], [0.934, 10.185, 11.459], [3.502, 0.261, 23.793], [10.122, 7.258, 22.329], [5.988, 2.009, 22.029], [8.458, 5.515, 19.642], [5.986, 5.508, 22.036], [4.313, 7.266, 19.888], [1.56, 8.671, 19.348], [7.396, 3.765, 19.749], [4.215, 4.83, 17.98], [7.263, 7.094, 19.828], [0.737, 9.007, 22.037], [9.767, 7.226, 20.21], [0.735, 5.509, 22.042], [0.464, 7.386, 18.361], [4.885, 6.274, 13.734], [2.209, 2.01, 23.421], [5.739, 0.118, 17.649], [8.751, 3.758, 23.798], [8.712, 2.014, 21.834], [4.91, 7.306, 16.668], [9.814, 5.554, 18.076], [3.464, 2.016, 21.837], [7.123, 1.682, 18.3], [10.122, 3.759, 22.326], [3.494, 1.938, 19.715], [3.368, 2.863, 14.785], [0.677, 3.94, 18.453], [8.693, 2.123, 19.627], [5.987, 9.008, 22.034], [7.037, 5.408, 17.838], [2.156, 0.56, 19.479], [3.463, 9.007, 21.84], [3.5, 3.758, 23.796], [8.709, 5.508, 21.841], [2.208, 5.507, 23.426], [3.367, 9.239, 19.698], [1.67, 4.052, 16.759], [8.392, 8.824, 19.742], [2.208, 9.007, 23.424], [5.761, 7.893, 14.996], [8.751, 0.261, 23.788], [8.749, 7.258, 23.799], [7.457, 9.007, 23.422], [6.723, 9.259, 18.649], [10.125, 0.259, 22.321], [6.31, 3.757, 23.847], [3.459, 5.508, 21.839], [7.459, 2.01, 23.418], [3.499, 7.258, 23.794], [4.875, 0.259, 22.323], [6.312, 0.26, 23.847], [1.059, 3.757, 23.853], [3.398, 5.347, 19.704], [7.457, 5.507, 23.424], [3.972, 9.564, 17.813], [5.918, 3.559, 18.32], [1.062, 0.26, 23.847], [1.059, 7.261, 23.857], [6.309, 7.259, 23.85], [9.873, 3.847, 20.193], [4.707, 0.282, 20.212], [2.591, 5.728, 14.789], [4.871, 3.758, 22.322], [8.711, 9.005, 21.839], [4.778, 3.706, 20.168], [7.192, 6.51, 15.39], [0.737, 2.01, 22.034], [4.872, 7.256, 22.323], [9.631, 8.979, 18.2], [3.513, 4.323, 15.953], [5.775, 4.086, 16.166], [2.218, 3.504, 19.663], [10.363, 5.821, 15.27], [9.419, 0.235, 20.177], [2.594, 6.74, 12.384], [3.155, 8.222, 16.502], [4.577, 1.963, 17.966], [5.654, 6.607, 11.973], [5.983, 9.858, 15.811], [3.572, 8.251, 14.55], [8.671, 1.955, 13.639], [1.322, 7.64, 16.643], [0.392, 0.048, 18.823], [9.294, 7.102, 12.093], [4.737, 0.983, 13.84], [5.864, 7.233, 18.41], [1.751, 3.021, 12.563], [10.247, 2.072, 18.351]]}, "structure_after_r2SCAN": {"cell_angstrom": [10.5, 10.5, 29.0], "elements": "Si Si O O Si O O Si O Si Si Si O O O O Si Si O O O O Si O O O O O Si O Si O O O O O Si O Si O Si O O O O O O O O O Si O Si Si Si Si O Si O O O O O Si Si O O O O O O Si O Hf O Hf O O O O O O O O O Hf O Hf Hf O O O O O O Hf Hf O Hf Hf O O O O O O Hf Hf O Hf Hf Hf O O Hf O Hf O O Hf O Hf O O Hf Hf O Hf O O O O O O Hf O O O O Hf O Hf O O Ba O O Mg O Mg O O Ba O Mg O Ba Mg Ba O", "tags": "0110000100011010001011010101101001010110101110000001011100011110110101012221211111212112122112121111211222211121222122222222121122211122112211111111111111111111", "positions_angstrom": [[4.136, 7.156, 6.342], [6.491, 9.474, 11.898], [7.697, 3.041, 11.148], [8.192, 3.64, 8.661], [0.783, 10.255, 5.994], [3.46, 0.611, 9.026], [5.888, 6.121, 8.561], [2.464, 7.424, 10.87], [10.328, 5.417, 7.939], [1.398, 2.364, 6.488], [1.23, 7.497, 5.913], [3.063, 6.553, 13.724], [7.494, 8.588, 10.898], [1.045, 3.868, 6.064], [2.816, 3.861, 10.596], [9.166, 0.664, 8.859], [3.33, 0.616, 7.419], [4.938, 7.411, 8.958], [2.094, 8.95, 11.222], [4.761, 0.127, 6.88], [6.086, 2.982, 13.156], [1.056, 5.484, 19.025], [5.347, 4.935, 7.539], [3.3, 1.057, 11.706], [4.253, 4.158, 8.448], [5.809, 8.282, 12.839], [7.31, 9.97, 7.095], [1.439, 6.699, 9.856], [8.894, 5.461, 12.055], [4.71, 5.647, 6.223], [8.818, 3.569, 10.099], [0.608, 2.029, 7.869], [0.932, 1.259, 5.359], [1.032, 0.494, 10.057], [3.703, 7.352, 7.901], [5.352, 4.589, 10.967], [5.804, 9.42, 7.164], [5.043, 2.257, 10.132], [6.688, 4.69, 16.09], [8.168, 1.87, 6.714], [0.041, 1.416, 9.247], [9.794, 10.191, 6.591], [7.152, 0.044, 12.865], [5.366, 10.205, 10.929], [7.973, 3.836, 15.687], [0.265, 6.257, 5.47], [1.03, 7.616, 7.543], [5.348, 8.243, 6.096], [2.071, 10.156, 7.013], [5.714, 8.797, 8.667], [7.937, 3.423, 7.087], [10.124, 2.638, 10.248], [8.584, 0.428, 7.338], [4.253, 0.845, 10.459], [4.246, 3.69, 10.018], [9.057, 8.137, 10.883], [6.418, 3.913, 6.91], [10.377, 4.962, 6.377], [2.784, 7.264, 5.486], [4.146, 7.288, 10.423], [10.004, 9.336, 11.267], [9.219, 5.063, 10.519], [0.728, 0.525, 12.742], [0.256, 6.779, 8.708], [6.486, 3.848, 11.922], [7.243, 5.338, 12.283], [2.973, 2.084, 6.789], [9.489, 7.527, 9.417], [0.846, 8.879, 5.143], [9.663, 4.468, 13.029], [8.918, 4.305, 6.132], [0.924, 10.126, 11.454], [2.854, -0.124, 23.694], [9.474, 6.873, 22.231], [5.34, 1.624, 21.931], [7.882, 5.132, 19.533], [5.338, 5.123, 21.938], [3.716, 6.89, 19.811], [0.931, 8.316, 19.355], [6.81, 3.378, 19.679], [3.712, 4.526, 17.915], [6.676, 6.703, 19.739], [0.089, 8.622, 21.938], [9.17, 6.838, 20.113], [0.086, 5.124, 21.944], [-0.081, 7.026, 18.303], [4.611, 6.068, 13.635], [1.561, 1.624, 23.323], [5.166, -0.237, 17.632], [8.103, 3.372, 23.699], [8.063, 1.629, 21.735], [4.438, 6.942, 16.559], [9.258, 5.206, 17.966], [2.816, 1.631, 21.739], [6.567, 1.311, 18.211], [9.474, 3.373, 22.228], [2.897, 1.56, 19.611], [2.968, 2.645, 14.746], [0.096, 3.597, 18.307], [8.126, 1.749, 19.515], [5.339, 8.622, 21.935], [6.545, 5.0, 17.77], [1.573, 0.187, 19.317], [2.815, 8.621, 21.742], [2.852, 3.373, 23.697], [8.061, 5.122, 21.742], [1.56, 5.122, 23.327], [2.76, 8.854, 19.601], [1.141, 3.822, 16.641], [7.812, 8.433, 19.642], [1.56, 8.622, 23.326], [5.393, 7.63, 14.968], [8.103, -0.124, 23.689], [8.101, 6.873, 23.701], [6.809, 8.622, 23.323], [6.138, 8.892, 18.619], [9.477, -0.126, 22.222], [5.661, 3.372, 23.748], [2.811, 5.122, 21.741], [6.811, 1.624, 23.319], [2.851, 6.872, 23.696], [4.227, -0.126, 22.224], [5.664, -0.125, 23.748], [0.411, 3.372, 23.754], [2.809, 4.966, 19.618], [6.809, 5.122, 23.326], [3.413, 9.169, 17.739], [5.364, 3.191, 18.241], [0.414, -0.126, 23.749], [0.411, 6.875, 23.758], [5.661, 6.874, 23.751], [9.29, 3.471, 20.075], [4.1, -0.103, 20.112], [2.238, 5.494, 14.635], [4.223, 3.373, 22.223], [8.063, 8.619, 21.74], [4.175, 3.322, 20.08], [6.779, 6.198, 15.406], [0.089, 1.625, 21.935], [4.224, 6.871, 22.225], [9.04, 8.574, 18.081], [3.028, 4.102, 15.892], [5.299, 3.745, 16.092], [1.639, 3.122, 19.492], [9.887, 5.646, 15.23], [8.844, -0.144, 20.067], [2.405, 6.582, 12.252], [2.697, 7.901, 16.368], [4.011, 1.608, 17.885], [5.52, 6.49, 11.945], [5.509, 9.563, 15.813], [3.244, 7.999, 14.462], [8.539, 1.887, 13.737], [0.888, 7.303, 16.643], [-0.196, -0.337, 18.699], [9.244, 7.038, 12.116], [4.615, 0.936, 13.852], [5.282, 6.86, 18.343], [1.596, 2.966, 12.449], [9.66, 1.718, 18.206]]}, "run_times": ["melt and quench of 2 cells with the learned potential PET-MAD, 64 runs (160 atoms): 2,010 to 4,848 s each on 4 vCPUs (AMD EPYC, Intel Xeon).", "r²SCAN relaxation, 128 runs (160 atoms): 110 to 1,041 s each on 16 vCPUs (AMD EPYC, Intel Xeon).", "HSE06 single point, 4 runs (160 atoms): 398 to 559 s each on 16 vCPUs (AMD EPYC)."]}